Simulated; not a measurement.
{"formula": "CoPS3", "space_group": "C2/m", "property": "relaxed structure and ground state", "method": {"name": "PBE+D3", "program": "dft", "in_general": "The crystal is relaxed with density functional theory in a plane-wave PAW code, using PBE+D3, with spin. That is PBE, a GGA functional, with the D3(BJ) correction for dispersion forces. DFT starts from a learned potential's guess (PET-MAD or PET-OMat) where that lies near the starting structure, and from the starting structure too where the guess goes far. A few collinear magnetic orders are tried wherever a moment survives, and the relaxation keeps the starting symmetry unless such an order lowers it. All this is at 0 K, for perfectly ordered crystals, without zero-point energy, spin–orbit coupling or a Hubbard U.", "caveats": ["The ground state's runs didn't search the filling of the open d or f shell, so a state of lower energy, perhaps with a gap, may have been missed."]}, "structure": {"cell": {"a": 5.724, "b": 9.907, "c": 6.255, "beta": 107.95}, "sites": [["Co", "4g", 0, 0.1673, 0], ["P", "4i", 0.4369, 0, 0.8165], ["S", "4i", 0.2213, 0, 0.2366], ["S", "8j", 0.24, 0.18, 0.7635]], "relaxed_in": "PBE+D3", "starting_structure": "a calculated one from the Materials Project", "before_relaxation": {"space_group": "C2/m", "cell": {"a": 5.77, "b": 9.993, "c": 6.86, "beta": 106.34}, "sites": [["Co", "4g", 0, 0.1667, 0], ["P", "4i", 0.4443, 0, 0.8357], ["S", "4i", 0.2189, 0, 0.2182], ["S", "8j", 0.25, 0.1773, 0.7826]]}}, "values": {"volume_Å3_per_atom": 16.87, "density_g_per_cm3": 3.66, "formation_energy_eV_per_atom": -0.294, "band_gap_eV": 0.0, "magnetic_order": "antiferromagnetic", "net_spin_moment_μB_per_formula_unit": 0.0, "largest_atomic_spin_moment_μB": 0.71}, "notes_on_the_results": {"notes": ["Relaxed CoPS₃: space group C2/m, 10 atoms in the primitive cell, 16.87 Å³ per atom, 3.66 g/cm³", "Neighbours: Co has 6 S (4 at 2.31 and 2 at 2.32 Å) [CoS₆ octahedron, angles 87 to 98°]. P has 3 S at 2.08 Å and 1 P at 2.18 Å. S1 has 1 P at 2.08 Å and 2 Co at 2.32 Å. S2 has 1 P at 2.08 Å and 2 Co at 2.31 Å. The shortest Co–Co distance is 3.30 Å.", "The strongest bonds, judged by their lengths, form layers, and the shortest contact between those is P–S at 3.45 Å.", "Formation energy: −0.294 eV per atom, from ferromagnetic hcp Co (space group P6_3/mmc), black P (space group Cmce; measured enthalpies usually start from red P or else from white P, which lies higher) and orthorhombic S₈ (space group Fddd).", "Magnetism: antiferromagnetic, with no net moment. Spins are opposed in all of the Co–Co pairs at 3.30 Å and in none at 3.32 Å. The moments within atomic spheres, whose radii are about 0.4 of each atom's shortest bond and so grow with it, are Co ±0.71 μB.", "This is the lowest state found from 23 collinear starts. On the structure relaxed from parallel spins, rougher runs with fewer k-points give the states these energies in meV per Co, by the share of Co–Co pairs that are opposed: this order (2/3 at 3.30 Å, half at 6.24 Å and all at 7.04 Å), −15.8; 2/3 at 3.30 Å, 1/4 at 6.24 Å and all at 7.04 Å, −15.2; 2/3 at 3.30 Å, 3/4 at 6.24 Å and none at 7.04 Å, −11.8; 2/3 at 3.30 Å, half at 6.24 Å and none at 7.04 Å, −9.6; parallel, 0; all at 3.30 Å, half at 6.24 Å and none at 7.04 Å (0.5 μB on Co), +25. With each relaxed and with the full k-points, this state lies 15.2 meV per Co below parallel spins. The list leaves out further states, from +4.2 up.", "Band gap (PBE+D3): none, as the valence and conduction bands overlap, by at least 0.28 eV. The density of states at the Fermi level, averaged over about 0.1 eV, is 0.24 per eV per atom."]}, "run_times": {"this_calculation": ["The learned potential PET-OMat, first guess at the structure, which DFT may not use (10 atoms): 9 s on 4 vCPUs (AMD EPYC).", "PBE+D3 single point, 12 runs (10 atoms): from 11 s (48 k-points, spin-polarised) to 39 s (180 k-points, spin-polarised, light settings) on 4 vCPUs (Intel Xeon), summing to 5.2 min.", "PBE+D3 single point, 17 runs: from 5 s to 15 s (both of those: 20 atoms, 96 k-points, spin-polarised, light settings) on 16 vCPUs, summing to 2.8 min.", "PBE+D3 relaxation, 10 runs: from 6 s (10 atoms, 240 k-points, 8 steps) to 52 s (20 atoms, 120 k-points, spin-polarised, 10 steps) on 16 vCPUs, summing to 3.8 min.", "PBE+D3 single point with band energies, 3 runs (20 atoms, 320 k-points, spin-polarised): from 20 s to 64 s (both of those: bands at 54 k-points) on 16 vCPUs, summing to 1.9 min.", "s-dftd3, D3 dispersion energies at several volumes (10 atoms): 1 s on 4 vCPUs (AMD EPYC).", "Together these used 2.6 vCPU-hours."]}}